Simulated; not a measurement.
{"formula": "Ba2ZrF8", "space_group": "Pnma", "property": "surface energy and band edges", "of": {"face": "(0 0 1)", "termination": "F, with 2 F at 0.15 Å beneath it as cut"}, "method": {"name": "r²SCAN on a slab, with HSE06 for the band edges that are marked so", "program": "dft", "known_error": "In our tests on ten faces, ionisation energies were on average 0.4 eV off in HSE06 and 0.8 in r²SCAN, and up to 1.1 and 1.7 too low (MgO), and seven faces' affinities 0.3 and 0.4 eV off on average, and up to 0.9 and 1.2; the surface energy is untested."}, "notes": ["The band edges are the crystal's own, and leave out the face's states in the gap.", "The cut breaks 25.7 Ba–F (2.72 to 2.95 Å) and 3.7 Zr–F (2.19 Å) bonds per nm², for the two new faces together.", "The slab is bare and stoichiometric. A learned potential (PET-OMat) chose its cut and starting positions, from which r²SCAN relaxed it, with its middle held. A reconstruction may have been missed.", "The remaining notes are on the crystal's structure and ground state.", "The gap of a halide in r²SCAN is typically 25 to 35% too narrow, by our tests."], "caution": "Some of these results are doubtful; see the notes after them.", "structure": {"cell": {"a": 9.696, "b": 5.609, "c": 11.921}, "sites": [["Ba", "4c", 0.0547, 0.25, 0.1604], ["Ba", "4c", 0.1389, 0.25, 0.5585], ["Zr", "4c", 0.2574, 0.25, 0.8586], ["F", "4c", 0.3524, 0.25, 0.0254], ["F", "4c", 0.3649, 0.25, 0.692], ["F", "8d", 0.0923, 0.0115, 0.363], ["F", "8d", 0.1428, 0.0153, 0.9621], ["F", "8d", 0.1575, 0.0103, 0.7539]], "relaxed_in": "r²SCAN", "starting_structure": "a calculated one from the Materials Project", "slab": {"atoms": 88, "thickness_A": 23.8, "surface_cell": {"a": 5.61, "b": 9.7, "gamma": 90.0}}}, "values": {"surface_energy_J_per_m2": 0.63, "ionisation_energy_eV": 8.25, "electron_affinity_eV": 1.34, "ionisation_energy_hse06_eV": 9.33, "electron_affinity_hse06_eV": 0.87, "gap_at_face_eV": 6.15, "filled_surface_states_above_valence_top_eV": 0.76, "tensile_surface_stress_averaged_over_directions_N_per_m": 1.1, "outer_atoms_move_out_from_slab_middle_A": {"F": -0.17}}, "ground_state": {"method": "r²SCAN", "program": "dft", "energy_above_hull_meV_per_atom": 0, "magnetic_order": "none"}, "notes_on_the_results": {"notes": ["The gap is wider than any in our tests, so the band edges may be off by more than in those.", "Another cut of this face gives 0.55 J/m²."]}, "run_times": {"this_property": ["The learned potential PET-OMat, first guess at the structure, which DFT may not use (44 atoms): 7 s on 4 vCPUs (AMD EPYC).", "The learned potential PET-OMat, screening and relaxations of candidate slabs, 5 runs: from 7 s (at most 128 atoms) to 12 min (at most 200 atoms, 9 faces) on 16 vCPUs, summing to 25 min.", "r²SCAN relaxation in a fixed cell, 8 runs (cell with vacuum): from 12 s (44 atoms, 6 k-points, 6 steps) to 3.1 min (176 atoms, 4 k-points, 4 steps) on 16 vCPUs, summing to 7.6 min.", "r²SCAN single point, 12 runs: from 12 s (44 atoms, 12 k-points, cell with vacuum) to 2.2 min (132 atoms, 6 k-points, cell with vacuum) on 16 vCPUs, summing to 9.4 min.", "r²SCAN single point, 3 runs (44 atoms): from 34 s to 39 s (both of those: 6 k-points, cell with vacuum) on 4 vCPUs (Intel Xeon), summing to 1.8 min.", "r²SCAN single point with band energies, 4 runs (cell with vacuum): from 71 s (88 atoms, 12 k-points, bands at 18 k-points) to 5.3 min (176 atoms, 6 k-points, bands at 12 k-points) on 16 vCPUs (Intel Xeon), summing to 13 min.", "r²SCAN single point with band energies, 2 runs (44 atoms, bands at 1 k-point): 35 s (8 k-points) and 43 s (18 k-points) on 4 vCPUs (Intel Xeon).", "HSE06 single point with band energies (44 atoms, 8 k-points, bands at 3 k-points): 30 s on 32 vCPUs (Intel Xeon).", "HSE06 single point, 4 runs (cell with vacuum): from 44 s (44 atoms, 6 k-points) to 3.4 min (88 atoms, 6 k-points) on 16 vCPUs, summing to 7.2 min.", "Together these used 17 vCPU-hours.", "These runs were for 4 cuts of its faces together."]}}